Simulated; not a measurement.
{"material": "amorphous SiO₂/largely crystalline HfO₂ with an oxide layer of 50% La and 50% Th", "family": "dipole layers between amorphous silica and largely crystalline hafnia", "design": {"dopant": "Th", "codopant": "La", "share": 50}, "added_cations_1e14_per_cm2": {"La": 3.63, "Th": 3.63}, "method": "Learned potentials made this structure. NEP89 quenched the two films, and PET-MAD relaxed them, and then, with every mass set to 25 u, melted the middle of the stack at 5000 K, held it at 3200 K for 4.5 ps, cooled it to 1400 K in 9 ps and then to 100 K, and relaxed it. r²SCAN at 500 eV (PAW, Γ point, dipole correction) then relaxed it for up to 12 steps, towards 0.12 eV/Å. Atoms tagged 0 stayed where the potentials put them, and those tagged 2 moved as one body. The undoped stacks' and crystalline oxides' values were calculated beforehand in the DFT code, with the same PAW files. A threshold shift is the vacuum step of a blank, which is the same stack with a layer of HfO₂, less this stack's.", "check_against_measurements": "This method missed its check: for six elements, differences between mean shifts were 0.32 V off, where 0.25 was allowed and predicting no change gives 0.44. That supports a large change's direction, and not its size. The other quantities are unchecked. No measured shift was compared for Th.", "limits": "There is no silicon channel, gate metal or fixed charge, and the layer was put at the interface by hand. The potentials have no explicit long-range electrostatics. PET-MAD's energies favour large dipoles more than r²SCAN's do, so it probably exaggerates differences between layers. The slab's free faces can set its gap. The melt's height is fixed by an assumed volume for each oxide, which the added thickness mostly repeats.", "note": "This is one small glass. Its step scatters from glass to glass by 0.6 to 1.2 V, depending on the layer, so only the mean of many is a prediction. A state's shares are as the DFT code divides it among the atoms, and another division would give other shares.", "zero_of_the_shifts": "The blank only adds HfO₂ to HfO₂, which should shift nothing, yet its vacuum step lies 0.26 ± 0.05 V from that of the stack with no layer, for an unknown cause. So the zero of these shifts is unsure by about that much, and those from the blank were mostly more negative than the measured ones.", "threshold_shift_of_all_cells_V": {"mean": -0.472, "standard_error": 0.069, "cells": 128, "mean_from_the_stack_with_no_layer": -0.207}, "r2SCAN": {"vacuum_step_hafnia_less_silica_eV": -2.733, "slab_gap_eV": 3.734, "highest_filled_state_shares": {"O": 0.94, "Si": 0.03, "Hf": 0.0, "Th": 0.0, "La": 0.02}, "lowest_empty_state_shares": {"O": 0.39, "Si": 0.0, "Hf": 0.61, "Th": 0.0, "La": 0.0}, "threshold_shift_V": 1.443, "largest_force_left_eV_per_angstrom": 0.113, "dopants": {"La": {"effective_coordination_number": 4.57, "oxygen_bond_angstrom": 2.39, "share_of_its_oxygens_on_Si": 0.61, "share_of_its_oxygens_on_Hf": 0.33}, "Th": {"effective_coordination_number": 5.98, "oxygen_bond_angstrom": 2.336, "share_of_its_oxygens_on_Si": 0.57, "share_of_its_oxygens_on_Hf": 0.48}}, "Si_O_Si_bridges": 37, "oxygens_on_one_Si": 22, "O_O_bonds": 0}, "structure_from_the_learned_potentials": {"cell_angstrom": [10.5, 10.5, 30.0], "elements": "O Si O Si O O O Si Si Si Si O O O O O O O Si O O O O O O O O Si Si O O O Si Si Si Si O O O O O Si O Si Si O O Si O O O Si Si Si O O Si O O O O O O O O O O Si Si O O Si O O O Hf Hf O O O O Hf Hf O O Hf O O O Hf Hf O Hf O O O O O O Hf Hf Hf O Hf Hf O O O O O O O O O Hf Hf Hf O O O O Hf Hf O O O Hf O O Hf O Hf Hf O Hf O O O O Hf O O O O O O O Th La O Th O O O La O O O Th La O Th O La O O", "tags": "0001110010001000011100110010001011000011000011100001111111001111101111101221112211222212211111211122221112111111111222212222221111212121221222221111111111111111111111", "positions_angstrom": [[5.39, 8.342, 6.013], [2.246, 3.444, 6.097], [2.34, 6.485, 8.081], [5.172, 9.168, 14.393], [8.945, 5.468, 10.707], [7.635, 0.358, 10.602], [1.194, 2.421, 5.38], [0.856, 8.887, 6.596], [7.756, 4.474, 10.282], [4.861, 2.137, 6.712], [2.404, 6.354, 6.452], [0.125, 1.775, 7.705], [6.319, 9.613, 19.003], [1.341, 10.381, 6.158], [5.27, 7.155, 8.329], [6.27, 3.005, 6.724], [5.158, 4.375, 8.572], [3.778, 6.707, 12.689], [2.803, 1.844, 10.924], [5.367, 9.86, 12.897], [3.773, 2.955, 5.805], [7.704, 4.504, 8.608], [3.621, 3.211, 10.546], [0.814, 9.089, 18.779], [3.962, 6.274, 6.084], [1.108, 8.76, 8.193], [2.498, 7.68, 10.371], [6.443, 4.4, 7.576], [5.823, 9.786, 6.627], [7.312, 9.922, 6.038], [9.816, 9.436, 10.515], [1.628, 7.661, 5.857], [5.388, 6.39, 17.223], [7.244, 1.845, 11.14], [0.986, 2.712, 8.685], [5.941, 8.342, 9.184], [6.418, 5.698, 6.584], [5.719, 9.681, 8.256], [1.926, 1.725, 12.276], [5.882, 10.224, 15.398], [4.353, 1.982, 8.263], [0.433, 1.247, 6.201], [5.031, 0.62, 6.154], [8.786, 10.09, 6.591], [10.292, 5.628, 17.01], [5.11, 8.711, 10.55], [3.03, 9.26, 12.112], [1.553, 7.498, 9.095], [9.752, 8.802, 6.328], [9.444, 0.815, 5.739], [1.853, 4.984, 5.762], [2.691, 7.641, 11.979], [10.49, 5.178, 10.365], [4.462, 9.805, 11.556], [2.534, 3.746, 17.25], [0.614, 5.857, 18.531], [3.126, 3.554, 15.659], [6.074, 2.387, 10.146], [0.121, 3.906, 9.332], [8.699, 10.322, 8.206], [7.519, 8.37, 9.563], [6.473, 4.945, 11.142], [3.989, 0.702, 10.893], [0.361, 6.592, 9.678], [1.659, 1.694, 9.766], [2.088, 3.343, 7.696], [0.717, 4.689, 11.731], [8.46, 9.744, 9.716], [4.797, 3.033, 9.424], [8.372, 3.01, 10.838], [1.781, 2.938, 14.901], [5.295, 6.881, 6.727], [3.447, 3.8, 20.476], [7.74, 0.611, 24.616], [7.412, 9.361, 22.803], [4.709, 5.642, 20.548], [10.265, 9.224, 16.885], [0.828, 0.534, 21.006], [10.181, 0.616, 24.565], [4.883, 9.367, 22.607], [9.561, 0.578, 17.635], [1.984, 4.192, 19.174], [1.049, 4.111, 23.092], [2.489, 4.109, 24.618], [4.93, 7.615, 24.565], [8.886, 5.861, 24.192], [8.732, 8.992, 18.591], [7.74, 4.111, 24.62], [2.162, 2.361, 22.804], [7.774, 7.356, 15.453], [9.965, 6.064, 20.497], [6.917, 1.877, 12.712], [7.896, 0.483, 18.736], [5.44, 2.759, 18.637], [2.49, 0.61, 24.618], [5.702, 5.883, 18.787], [0.809, 0.098, 15.904], [7.918, 5.933, 14.176], [7.412, 2.362, 22.805], [3.634, 5.86, 24.193], [3.635, 9.359, 24.192], [6.299, 4.112, 23.093], [7.092, 1.522, 17.135], [10.135, 2.098, 20.498], [10.172, 9.309, 20.432], [2.162, 9.361, 22.803], [0.495, 4.211, 20.814], [5.884, 7.553, 20.828], [8.317, 5.74, 19.333], [6.552, 7.577, 17.212], [4.28, 2.446, 15.763], [6.016, 4.155, 20.957], [3.68, 8.66, 19.212], [3.674, 8.834, 14.854], [4.894, 2.322, 20.48], [1.048, 0.611, 23.092], [8.886, 2.361, 24.193], [10.181, 4.116, 24.562], [10.135, 2.368, 22.608], [8.898, 0.397, 20.508], [7.74, 7.611, 24.617], [1.05, 7.611, 23.09], [8.885, 9.361, 24.192], [2.49, 7.609, 24.616], [10.134, 9.37, 22.606], [10.133, 5.87, 22.606], [7.345, 7.599, 19.27], [0.847, 7.522, 20.89], [3.84, 6.8, 17.049], [2.23, 7.629, 18.506], [2.162, 5.859, 22.803], [4.894, 9.631, 20.42], [6.299, 7.611, 23.092], [6.129, 0.744, 21.023], [6.299, 0.61, 23.091], [9.502, 4.226, 17.261], [7.412, 5.86, 22.806], [10.181, 7.616, 24.563], [3.893, 0.757, 19.749], [3.635, 2.36, 24.194], [4.884, 2.366, 22.609], [4.93, 4.115, 24.565], [4.93, 0.612, 24.564], [4.883, 5.869, 22.608], [0.811, 5.483, 15.782], [9.319, 6.919, 16.836], [1.43, 7.965, 16.649], [0.411, 2.142, 16.664], [4.758, 0.836, 17.154], [0.916, 2.465, 18.983], [2.493, 6.885, 14.934], [1.36, 7.611, 12.922], [6.047, 7.775, 14.377], [8.842, 9.074, 15.312], [5.873, 5.463, 13.241], [8.776, 7.742, 20.777], [9.767, 1.08, 12.951], [3.614, 4.873, 14.864], [0.207, 3.069, 13.172], [0.559, 9.94, 12.254], [8.458, 2.531, 19.368], [7.278, 3.872, 17.991], [6.109, 5.239, 16.338], [7.857, 0.906, 14.548], [9.452, 2.615, 15.026], [2.954, 6.027, 19.602]]}, "structure_after_r2SCAN": {"cell_angstrom": [10.5, 10.5, 30.0], "elements": "O Si O Si O O O Si Si Si Si O O O O O O O Si O O O O O O O O Si Si O O O Si Si Si Si O O O O O Si O Si Si O O Si O O O Si Si Si O O Si O O O O O O O O O O Si Si O O Si O O O Hf Hf O O O O Hf Hf O O Hf O O O Hf Hf O Hf O O O O O O Hf Hf Hf O Hf Hf O O O O O O O O O Hf Hf Hf O O O O Hf Hf O O O Hf O O Hf O Hf Hf O Hf O O O O Hf O O O O O O O Th La O Th O O O La O O O Th La O Th O La O O", "tags": "0001110010001000011100110010001011000011000011100001111111001111101111101221112211222212211111211122221112111111111222212222221111212121221222221111111111111111111111", "positions_angstrom": [[5.39, 8.342, 6.013], [2.246, 3.444, 6.097], [2.34, 6.485, 8.081], [5.111, 9.06, 14.317], [8.975, 5.42, 10.736], [7.625, 0.339, 10.59], [1.194, 2.421, 5.38], [0.856, 8.887, 6.596], [7.779, 4.454, 10.265], [4.861, 2.137, 6.712], [2.404, 6.354, 6.452], [0.125, 1.775, 7.705], [6.186, 9.564, 18.681], [1.341, 10.381, 6.158], [5.27, 7.155, 8.329], [6.27, 3.005, 6.724], [5.158, 4.375, 8.572], [3.739, 6.666, 12.61], [2.784, 1.842, 10.923], [5.35, 9.867, 12.887], [3.773, 2.955, 5.805], [7.704, 4.504, 8.608], [3.639, 3.198, 10.561], [0.688, 9.131, 18.497], [3.962, 6.274, 6.084], [1.108, 8.76, 8.193], [2.533, 7.677, 10.324], [6.443, 4.4, 7.576], [5.823, 9.786, 6.627], [7.312, 9.922, 6.038], [9.812, 9.403, 10.527], [1.628, 7.661, 5.857], [5.281, 6.277, 16.952], [7.226, 1.832, 11.08], [0.986, 2.712, 8.685], [5.941, 8.342, 9.184], [6.418, 5.698, 6.584], [5.719, 9.681, 8.256], [1.833, 1.72, 12.222], [5.924, 9.99, 15.375], [4.353, 1.982, 8.263], [0.433, 1.247, 6.201], [5.031, 0.62, 6.154], [8.786, 10.09, 6.591], [10.161, 5.61, 16.74], [5.104, 8.719, 10.542], [3.019, 9.242, 12.095], [1.553, 7.498, 9.095], [9.752, 8.802, 6.328], [9.444, 0.815, 5.739], [1.853, 4.984, 5.762], [2.677, 7.632, 11.917], [10.522, 5.205, 10.336], [4.444, 9.806, 11.538], [2.414, 3.698, 16.983], [0.478, 5.811, 18.259], [2.947, 3.434, 15.386], [6.113, 2.382, 10.051], [0.121, 3.906, 9.332], [8.699, 10.322, 8.206], [7.518, 8.359, 9.564], [6.48, 4.894, 11.098], [3.972, 0.708, 10.902], [0.33, 6.621, 9.647], [1.678, 1.696, 9.737], [2.088, 3.343, 7.696], [0.812, 4.76, 11.672], [8.469, 9.726, 9.712], [4.795, 3.032, 9.412], [8.4, 2.982, 10.843], [1.546, 2.95, 14.658], [5.295, 6.881, 6.727], [3.311, 3.739, 20.171], [7.583, 0.57, 24.306], [7.255, 9.32, 22.493], [4.572, 5.579, 20.239], [10.195, 9.187, 16.552], [0.68, 0.503, 20.708], [10.024, 0.575, 24.255], [4.726, 9.326, 22.297], [9.385, 0.508, 17.238], [1.857, 4.147, 18.874], [0.892, 4.07, 22.782], [2.332, 4.069, 24.308], [4.773, 7.575, 24.255], [8.729, 5.82, 23.882], [8.61, 8.948, 18.318], [7.583, 4.07, 24.31], [2.006, 2.32, 22.494], [7.721, 7.339, 15.171], [9.83, 6.007, 20.186], [6.786, 1.931, 12.622], [7.767, 0.433, 18.406], [5.282, 2.69, 18.334], [2.333, 0.569, 24.308], [5.587, 5.788, 18.516], [0.7, 0.047, 15.549], [7.867, 5.842, 14.03], [7.255, 2.321, 22.494], [3.477, 5.819, 23.883], [3.478, 9.318, 23.882], [6.142, 4.072, 22.783], [6.966, 1.533, 16.844], [9.995, 2.066, 20.191], [10.01, 9.273, 20.115], [2.005, 9.32, 22.493], [0.366, 4.164, 20.54], [5.765, 7.509, 20.534], [8.193, 5.682, 19.048], [6.486, 7.423, 16.934], [3.972, 2.209, 15.463], [5.876, 4.089, 20.67], [3.55, 8.61, 18.944], [3.61, 8.822, 14.802], [4.74, 2.267, 20.158], [0.892, 0.57, 22.782], [8.729, 2.321, 23.883], [10.024, 4.075, 24.252], [9.978, 2.327, 22.298], [8.761, 0.357, 20.182], [7.584, 7.57, 24.307], [0.893, 7.57, 22.78], [8.728, 9.32, 23.882], [2.333, 7.569, 24.306], [9.977, 9.329, 22.296], [9.976, 5.829, 22.296], [7.238, 7.54, 18.971], [0.734, 7.485, 20.55], [3.746, 6.716, 16.822], [2.05, 7.608, 18.323], [2.005, 5.819, 22.493], [4.787, 9.571, 20.115], [6.142, 7.57, 22.782], [5.99, 0.698, 20.719], [6.142, 0.57, 22.781], [9.374, 4.212, 16.982], [7.256, 5.819, 22.496], [10.024, 7.575, 24.252], [3.769, 0.682, 19.425], [3.478, 2.319, 23.884], [4.728, 2.326, 22.299], [4.773, 4.074, 24.254], [4.774, 0.572, 24.254], [4.726, 5.829, 22.298], [0.684, 5.471, 15.524], [9.214, 6.921, 16.599], [1.344, 7.919, 16.447], [0.23, 2.124, 16.372], [4.606, 0.702, 16.917], [0.76, 2.434, 18.682], [2.44, 6.786, 14.783], [1.327, 7.584, 12.831], [5.915, 7.63, 14.202], [8.84, 9.005, 14.932], [5.755, 5.302, 13.166], [8.655, 7.686, 20.489], [9.596, 1.037, 12.754], [3.525, 4.734, 14.636], [-0.029, 3.055, 12.87], [0.511, 9.904, 12.324], [8.34, 2.466, 19.048], [7.15, 3.794, 17.671], [5.913, 5.076, 16.073], [7.735, 0.82, 14.348], [9.258, 2.594, 14.804], [2.807, 5.973, 19.354]]}, "run_times": ["melt and quench of 2 cells with the learned potential PET-MAD, 64 runs (166 atoms): 2,621 to 6,286 s each on 4 vCPUs (AMD EPYC, Intel Xeon).", "r²SCAN relaxation, 128 runs (166 atoms): 142 to 2,035 s each on 16 vCPUs (AMD EPYC, Intel Xeon).", "HSE06 single point, 4 runs (166 atoms): 445 to 639 s each on 16 vCPUs (AMD EPYC)."]}